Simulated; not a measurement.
{"formula": "SrHo2S4", "space_group": "Pnma", "property": "orbital make-up of the electronic states", "method": {"name": "r²SCAN, with Löwdin's projections of the states", "program": "our DFT code", "known_error": "In our tests on 61 crystals, our DFT code and VASP agreed within 0.05 eV on a centre and 1 point on a share nine times in ten, but another choice of orbitals often changes a share by 10 to 60% of itself, and typically moves a centre by 0.1 eV, or by 0.3 for an early metal's d and 0.7 for a metal's p."}, "notes": ["Our DFT code projects the states on free atoms' orbitals, made orthogonal by Löwdin's method, and our own script averages over energy, so counts and shares are approximate.", "A shell's centre is the mean energy of the middle 80% of its filled states, over all its element's atoms, and its marks are the means around their 10% and 90% points. Its count includes its share of the bonds, so a formally empty shell has one too.", "Energies are from the valence-band top, and states are counted down to −17 eV. A shell may have gaps between its marks, so its centre is a mean and needn't be a level. Weight in a distant band can pull a mark far out, and the centre too.", "The shares of the highest filled and the lowest empty state are means over any states that are degenerate with them. Those within 0.3 eV can differ, since a flatter band nearby can outweigh that state.", "The rest of the states lies in shells that aren't named, such as most elements' outer s, or in no orbital, as between the atoms. Most metals' empty p shells aren't projected on, so their neighbours' counts and shares take in part of that weight.", "The empty d shell of Sr is projected on for the shares, and not for the counts.", "The d shells of Sr and Ho are wide enough to take in part of the neighbours' states, so their weight in the filled states can be too high.", "The remaining notes are on the crystal's structure and ground state.", "Ho is calculated as trivalent, with its 4f electrons held in the core, so their moment and levels are left out. Its PAW file is pslibrary's, regenerated with an added f projector that was set by agreement with VASP.", "The gap in r²SCAN is usually too narrow, but the 4f levels that are left out, above all Pr's and Tb's, can really lie inside a wide gap, and make the real one narrower still."], "values": {"filled_shells": {"Ho 5d": {"electrons_per_atom": 1.8, "centre_eV": null, "lower_mark_eV": null, "upper_mark_eV": -1.2}, "S 3p": {"electrons_per_atom": 4.9, "centre_eV": -1.84, "lower_mark_eV": -3.2, "upper_mark_eV": -0.7}}, "shares_within_0.3_eV_of_the_valence_band_top_percent": {"S 3p": 94, "Ho 5d": 3, "Sr 4d": 1, "the rest": 2}, "shares_within_0.3_eV_of_the_conduction_band_bottom_percent": {"Ho 5d": 60, "Sr 4d": 25, "S 3p": 6, "the rest": 9}, "shares_of_the_highest_filled_state_percent": {"S 3p": 96, "Ho 5d": 2, "the rest": 2}, "shares_of_the_lowest_empty_state_percent": {"Ho 5d": 60, "Sr 4d": 26, "S 3p": 4, "the rest": 9}}, "structure": {"cell": {"a": 11.998, "b": 3.967, "c": 14.274}, "sites": [["Sr", "4c", 0.2417, 0.25, 0.1624], ["Ho", "4c", 0.066, 0.25, 0.3896], ["Ho", "4c", 0.0817, 0.25, 0.8996], ["S", "4c", 0.0864, 0.25, 0.5777], ["S", "4c", 0.2936, 0.25, 0.8275], ["S", "4c", 0.3715, 0.25, 0.5275], ["S", "4c", 0.4757, 0.25, 0.2841]], "relaxed_in": "r²SCAN", "starting_structure": "a calculated one from the Materials Project"}, "ground_state": {"method": "r²SCAN", "program": "our DFT code", "energy_above_hull_meV_per_atom": 0, "magnetic_order_without_4f_moments": "none"}, "notes_on_the_results": {"notes": ["Part of Ho 5d lies far down, among the s bands, which pull its lower mark down to −11.5 eV, and can pull its centre too, which comes out at −3.40 eV, so neither is given as a value."]}, "run_times": {"this_property": ["Our DFT code, r²SCAN single point with density of states, 2 runs (28 atoms, 63 k-points, 280-point k-mesh for the density of states): 67 to 79 s each on 16 vCPUs (AMD EPYC).", "Of these, the runs added for the analysis of the shells (methods run: r²SCAN) used 18 vCPU-minutes.", "Of these, the runs added for the analysis of the band edges (methods run: r²SCAN) used 21 vCPU-minutes.", "A calculation may also rest on runs that weren't added for it."]}}